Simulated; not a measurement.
{"formula": "CaMnSiO4(OH)", "space_group": "P2_12_12_1", "property": "electronic permittivity and Born charges", "method": {"name": "HSE06 perturbation theory, with the ions held, on the structure from r²SCAN+U (U = 1.7 eV on Mn), in its magnetic order", "program": "dft", "known_error": "In our tests of HSE06 on 15 magnetic insulators, beside four in which it gave no value or didn't finish, the electronic permittivity was typically 6% from the measured one, and no crystal's mean error was much over 10%, except in two compounds of Eu, whose values were 20 and 51% too high, but no tested crystal was molecular or hydrogen-bonded."}, "notes": ["The indices and the reflectance, at normal incidence, hold well below the gap and above the vibrations, and the polarisability is by Clausius and Mossotti's relation. A single permittivity is a mean over directions, and the single index and the reflectance follow from the mean electronic permittivity. The principal indices are listed lowest first, and the birefringence is their spread.", "Tensors have x along a and y in the plane of a and b, and a Born tensor is that of the atom at its site's listed position, with a row for each direction of the field. An element's sites are numbered in the structure's order.", "The structure's stability wasn't tested in HSE06.", "The remaining notes are on the crystal's structure and ground state.", "In our tests on oxides, the gap in r²SCAN with a U missed measured ones by 0.5 eV on average, and was about as often too wide as too narrow.", "r²SCAN+U can choose the wrong magnetic order, or give one to a crystal that really has none."], "caution": "Some of these results are doubtful; see the notes after them.", "values": {"electronic_permittivity": 3.47, "refractive_index": 1.86, "principal_refractive_indices": [1.814, 1.838, 1.931], "birefringence": 0.117, "reflectance_below_the_gap": 0.091, "electronic_polarisability_Å3_per_formula_unit": 9.95, "electronic_permittivity_tensor": [[3.73, 0, 0], [0, 3.29, 0], [0, 0, 3.38]], "born_charges_e": [{"site": "Ca", "mean": 2.44, "tensor": [[2.33, 0.03, 0.05], [0.04, 2.35, -0.28], [0.01, -0.24, 2.65]]}, {"site": "Mn", "mean": 3.22, "tensor": [[4.2, 0.96, -0.15], [0.1, 2.56, 0.08], [0.15, 0.06, 2.9]]}, {"site": "H", "mean": 0.96, "tensor": [[0.33, -0.21, -0.07], [-0.31, 1.96, 0.72], [-0.09, 0.55, 0.59]]}, {"site": "Si", "mean": 3.39, "tensor": [[3.18, 0.05, 0], [0.22, 3.34, -0.38], [0.07, -0.21, 3.64]]}, {"site": "O1", "mean": -2.2, "tensor": [[-3.09, 0.02, 0.05], [0.06, -2.02, 0.07], [0, 0.06, -1.5]]}, {"site": "O2", "mean": -2.06, "tensor": [[-1.73, 0.02, 0.05], [0.07, -2.45, -0.64], [0.05, -0.56, -2.0]]}, {"site": "O3", "mean": -1.9, "tensor": [[-1.26, -0.06, 0.05], [-0.05, -2.61, -0.66], [0.03, -0.56, -1.84]]}, {"site": "O4", "mean": -1.92, "tensor": [[-2.02, -0.11, -0.43], [-0.05, -1.53, -0.32], [-0.51, -0.28, -2.21]]}, {"site": "O5", "mean": -1.92, "tensor": [[-1.95, 0.04, 0.44], [0.07, -1.59, 0.33], [0.51, 0.28, -2.23]]}]}, "measured": ["Measured: refractive index 1.84 (mozartite, at 589 nm, least principal value).", "Measured: refractive index 1.855 (mozartite, at 589 nm, middle principal value)."], "structure": {"cell": {"a": 5.856, "b": 7.237, "c": 8.714}, "sites": [["Ca", "4a", 0.0203, 0.1224, 0.3222], ["Mn", "4a", 0.2468, 0.2567, 0.9966], ["H", "4a", 0.0259, 0.9277, 0.9757], ["Si", "4a", 0.0114, 0.6315, 0.8185], ["O", "4a", 0.0024, 0.1071, 0.0591], ["O", "4a", 0.0096, 0.9566, 0.5643], ["O", "4a", 0.0793, 0.7992, 0.9408], ["O", "4a", 0.2271, 0.1599, 0.7751], ["O", "4a", 0.2382, 0.6236, 0.7092]], "relaxed_in": "r²SCAN+U (U = 1.7 eV on Mn)", "starting_structure": "a measured one from the Crystallography Open Database"}, "ground_state": {"method": "r²SCAN+U", "program": "dft", "energy_above_hull_meV_per_atom": 0, "magnetic_order": "ferromagnetic"}, "notes_on_the_results": {"notes": ["Where the gap without exact exchange is narrow or closed, as it is here, HSE06's electronic permittivity can be far off.", "The remaining notes are on the crystal's structure and ground state.", "The gap depends on the magnetic order: on the k-points of the final runs in r²SCAN+U, an order with opposed spins at +1.3 meV per Mn has a gap about 0.3 eV wider than the given order's."]}, "run_times": {"this_property": ["HSE06 single point (36 atoms, 18 k-points, spin-polarised): 6.0 min on 16 vCPUs (Intel Xeon).", "HSE06 DFPT permittivity and Born charges with their ground state (36 atoms, 18 k-points, further k-points of its own for the field's response, spin-polarised): 11 min on 32 vCPUs (Intel Xeon).", "Together these used 7.5 vCPU-hours."]}}